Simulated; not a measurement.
{"formula": "Sc4Pd4Pt5", "space_group": "I4/m", "property": "plasma frequency and Fermi velocity", "method": {"name": "r²SCAN", "program": "The DFT code and BoltzTraP2 26.3.1", "known_error": "In our tests on 28 metals, its plasma frequencies missed the measured ones by 13% in the median and were mostly too high, most of all in the magnets Fe and FeSn, at 1.7 and 2.6 times the measured."}, "notes": ["BoltzTraP2 interpolated the bands from 404 irreducible k-points. The sums over the Fermi surface are at 300 K, without spin–orbit coupling. The plasma frequency is Drude's, unscreened. All electrons are taken to have one mean free path λ, which isn't calculated. Correlations that make electrons heavier are left out."], "values": {"plasma_frequency_eV": 3.28, "rms_fermi_velocity_1e5_m_per_s": 4.32, "resistivity_times_mean_free_path_1e-16_ohm_m2": 21.4, "lowest_plasma_frequency_eV": 3.27, "highest_plasma_frequency_eV": 3.29, "resistivity_times_mean_free_path_along_best_axis_1e-16_ohm_m2": 20.6, "resistivity_times_mean_free_path_along_worst_axis_1e-16_ohm_m2": 21.8}, "structure": {"cell": {"a": 10.263, "c": 4.022}, "sites": [["Sc", "8h", 0.1287, 0.232, 0], ["Pd", "8h", 0.0854, 0.6133, 0], ["Pt", "2a", 0, 0, 0], ["Pt", "8h", 0.3093, 0.4421, 0]], "relaxed_in": "r²SCAN", "starting_structure": "a calculated one from the Alexandria database"}, "ground_state": {"method": "r²SCAN", "program": "dft", "energy_above_hull_meV_per_atom": 50, "magnetic_order": "none"}, "notes_on_the_results": {"notes": ["The plasma frequency is 3.27 eV in the ab plane and 3.29 along c, with a root mean square of 3.28. On their own k-mesh, these sums have 0.36 states per eV and atom at the Fermi level.", "The resistivity times λ is 21.8 × 10⁻¹⁶ Ω m² in the ab plane and 20.6 along c, with a harmonic mean of 21.4."]}, "run_times": {"this_property": ["r²SCAN single point with band energies, 5 runs (13 atoms, 320 k-points): from 9 s (bands at 56 k-points) to 42 s (bands at 320 k-points) on 16 vCPUs (Intel Xeon), summing to 2.1 min.", "BoltzTraP2, band interpolation and Boltzmann transport, 3 runs (13 atoms): from 2 s (5 bands, 56 irreducible k-points) to 3 s (5 bands, 404 irreducible k-points) on 4 vCPUs (AMD EPYC), summing to 8 s.", "Together these used 34 vCPU-minutes."]}}